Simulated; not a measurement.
{"formula": "LiSrBS3", "space_group": "Pnma", "property": "refractive index and optical absorption", "method": {"name": "r²SCAN by independent particles, moved to HSE06's gap, without excitons, local fields, phonons or spin–orbit coupling", "program": "dft", "known_error": "In our tests on 54 crystals with direct gaps over 1.2 eV, it missed the refractive index measured below the gap by 3% on average, while Abbe numbers were about a quarter too high, and absorption near the edge was often only half the measured."}, "notes": ["Local fields, which are strong in a molecule or a molecular ion, would lower the index most along its bonds, and can halve the birefringence.", "The onsets share the error of HSE06's gap. In our tests on 150 semiconductors to which it gave 1 to 4 eV, HSE06 missed the measured gap by 0.3 eV on average, and was up to about 1 eV too narrow in ionic ones.", "The remaining notes are on the crystal's structure and ground state.", "The gap in r²SCAN is typically 20 to 30% too narrow, by our tests."], "structure": {"cell": {"a": 7.554, "b": 9.118, "c": 7.071}, "sites": [["Li", "4a", 0, 0, 0], ["Sr", "4c", 0.1422, 0.25, 0.4725], ["B", "4c", 0.2135, 0.25, 0.0385], ["S", "4c", 0.023, 0.25, 0.878], ["S", "8d", 0.1969, 0.5793, 0.6321]], "relaxed_in": "r²SCAN", "starting_structure": "a measured one from the Crystallography Open Database"}, "values": {"refractive_index_at_long_wavelengths": 2.11, "electronic_permittivity": 4.44, "refractive_index_at_589_nm": 2.18, "refractive_index_at_589_nm_by_polarisation": {"along a": 2.15, "along b": 2.28, "along c": 2.12}, "birefringence_at_long_wavelengths": 0.129, "birefringence_at_589_nm": 0.155, "abbe_number": 19, "onset_of_direct_absorption_at_1_per_μm_eV": 3.74, "onset_above_band_gap_eV": 0.33, "onset_of_direct_absorption_at_10_per_μm_eV": 4.38, "direct_absorption_at_589_nm_per_μm": 0, "efficiency_of_an_ideal_solar_cell_0.5_μm_thick_by_direct_absorption_percent": 0.6}, "ground_state": {"method": "r²SCAN", "program": "dft", "energy_above_hull_meV_per_atom": 0, "magnetic_order": "none"}, "notes_on_the_results": {"notes": ["Every transition is moved up by 0.66 eV, which makes the least direct gap 3.46 eV, as in HSE06. The band gap in HSE06 is 3.42 eV, and without phonons nothing is absorbed between the two.", "The transition across r²SCAN's least direct gap, at Γ, is forbidden or nearly so: its Kane energy 2|p|²/m is under 0.01 eV. The first transition at that point whose mean Kane energy is 1 eV or more lies 0.28 eV higher.", "Some polarisation reaches 1 per μm at 3.66 eV, and at 4.25 eV all of them do, a spread of 0.58 eV. By axis, it is first reached at 4.25 eV along a, 3.66 eV along b and 4.07 eV along c.", "Up to 10 eV, the mean ε₂, smoothed, has peaks of 4.9 at 4.9 eV and 7.3 at 7.3 eV."]}, "run_times": {"this_property": ["HSE06 single point with band energies (24 atoms, 24 k-points, bands at 3 k-points): 31 s on 16 vCPUs (AMD EPYC).", "r²SCAN single point with independent-particle optics, 2 runs (24 atoms, 36 k-points): 26 s (1 k-point for the optics, 64 empty bands) and 8.5 min (114 empty bands) on 4 vCPUs (AMD EPYC).", "Together these used 44 vCPU-minutes."]}}